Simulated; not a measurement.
{"material": "amorphous SiO₂/largely crystalline HfO₂ with an oxide layer of 75% Sm and 25% Ga", "family": "dipole layers between amorphous silica and largely crystalline hafnia", "design": {"dopant": "Sm", "codopant": "Ga", "share": 25}, "added_cations_1e14_per_cm2": {"Ga": 1.81, "Sm": 5.44}, "method": "Learned potentials made this structure. NEP89 quenched the two films, and PET-MAD relaxed them, and then, with every mass set to 25 u, melted the middle of the stack at 5000 K, held it at 3200 K for 4.5 ps, cooled it to 1400 K in 9 ps and then to 100 K, and relaxed it. r²SCAN in our DFT code at 500 eV (PAW, Γ point, dipole correction) then relaxed it for up to 12 steps, towards 0.12 eV/Å. Atoms tagged 0 stayed where the potentials put them, and those tagged 2 moved as one body. The undoped stacks' and crystalline oxides' values were calculated beforehand in our DFT code, with the same PAW files. A threshold shift is the vacuum step of a blank, which is the same stack with a layer of HfO₂, less this stack's. The learned potential is poor for open 4f shells, so it melted Y in place of Sm, and only the DFT relaxation tells the two apart. There Sm is trivalent, with its 4f electrons held in the core, so their levels are left out of the gap.", "check_against_measurements": "This method missed its check: for six elements, differences between mean shifts were 0.32 V off, where 0.25 was allowed and predicting no change gives 0.44. That supports a large change's direction, and not its size. The other quantities are unchecked. No measured shift was compared for Ga. No measured shift was compared for Sm.", "limits": "There is no silicon channel, gate metal or fixed charge, and the layer was put at the interface by hand. The potentials have no explicit long-range electrostatics. PET-MAD's energies favour large dipoles more than r²SCAN's do, so it probably exaggerates differences between layers. The slab's free faces can set its gap. The melt's height is fixed by an assumed volume for each oxide, which the added thickness mostly repeats.", "note": "This is one small glass. Its step scatters from glass to glass by 0.6 to 1.2 V, depending on the layer, so only the mean of many is a prediction. A state's shares are as our DFT code divides it among the atoms, and another division would give other shares.", "caution": "Some of these results are doubtful; see the notes after them.", "zero_of_the_shifts": "The blank only adds HfO₂ to HfO₂, which should shift nothing, yet its vacuum step lies 0.26 ± 0.05 V from that of the stack with no layer, for an unknown cause. So the zero of these shifts is unsure by about that much, and those from the blank were mostly more negative than the measured ones.", "threshold_shift_of_all_cells_V": {"mean": -0.354, "standard_error": 0.072, "cells": 126, "mean_from_the_stack_with_no_layer": -0.102}, "r2SCAN": {"vacuum_step_hafnia_less_silica_eV": -0.902, "slab_gap_eV": 3.992, "highest_filled_state_shares": {"Si": 0.03, "O": 0.95, "Hf": 0.0, "Sm": 0.01, "Ga": 0.0}, "lowest_empty_state_shares": {"Si": 0.0, "O": 0.45, "Hf": 0.55, "Sm": 0.0, "Ga": 0.0}, "threshold_shift_V": -0.638, "largest_force_left_eV_per_angstrom": 0.079, "dopants": {"Ga": {"effective_coordination_number": 3.6, "oxygen_bond_angstrom": 1.843, "share_of_its_oxygens_on_Si": 0.38, "share_of_its_oxygens_on_Hf": 0.25}, "Sm": {"effective_coordination_number": 4.54, "oxygen_bond_angstrom": 2.325, "share_of_its_oxygens_on_Si": 0.5, "share_of_its_oxygens_on_Hf": 0.36}}, "Si_O_Si_bridges": 43, "oxygens_on_one_Si": 10, "O_O_bonds": 0}, "structure_from_the_learned_potentials": {"cell_angstrom": [10.5, 10.5, 30.0], "elements": "Si O Si O O O O Si Si Si O Si Si O O O O O Si O O O Si Si O O Si O O Si Si O Si O O O O O Si O O Si O O O O O Si Si O O O O Si Si O O O O O O Si Si O O O O Si O Si O O O Hf Hf O Hf Hf O Hf Hf O O O O O O O O O Hf Hf Hf O O O O O O O Hf Hf Hf Hf O O O O Hf O O O Hf O O Hf O O O O O Hf O O O O O Hf O O O O Hf O Hf Hf Hf Hf O O O O O Hf Sm Sm O O O Sm O O O O O O O O O Ga Sm Sm Ga Sm", "tags": "11111001000011011001110101010110000100111000010100101100000111001011101122211121121121111122211112121112121211111212221211212212111211111211122111111111111111111111", "positions_angstrom": [[6.486, 7.023, 9.897], [9.888, 3.762, 15.0], [2.916, 3.542, 10.56], [2.847, 0.32, 12.757], [7.247, 0.427, 10.128], [4.228, 0.771, 6.277], [3.615, 0.023, 8.632], [10.258, 6.503, 10.406], [8.544, 1.323, 6.393], [1.654, 8.799, 6.897], [7.317, 7.693, 6.374], [6.32, 3.353, 6.429], [8.071, 5.667, 12.036], [6.704, 2.994, 10.591], [10.498, 6.438, 8.818], [6.653, 6.273, 11.373], [9.025, 5.515, 10.74], [3.289, 8.769, 6.728], [4.272, 9.977, 7.247], [6.924, 8.496, 10.281], [0.568, 9.72, 12.308], [8.645, 6.574, 13.221], [1.027, 1.058, 6.108], [5.646, 3.161, 9.395], [3.034, 5.487, 8.294], [4.16, 2.701, 9.922], [7.544, 6.204, 7.017], [9.814, 8.008, 10.735], [8.376, 9.32, 8.257], [2.607, 1.871, 13.169], [6.595, 3.145, 12.244], [3.107, 3.1, 7.403], [0.102, 6.146, 7.239], [7.594, 2.522, 5.844], [7.888, 10.376, 5.977], [6.914, 1.795, 13.049], [9.104, 5.886, 6.71], [1.35, 9.315, 8.439], [2.074, 9.936, 11.66], [9.805, 0.027, 10.135], [0.966, 6.069, 11.361], [2.081, 4.222, 7.938], [1.308, 1.248, 7.714], [0.946, 4.78, 6.931], [2.177, 1.953, 5.33], [2.475, 2.925, 11.93], [8.712, 1.345, 8.037], [6.985, 9.797, 11.287], [7.343, 9.203, 6.977], [6.665, 4.953, 6.437], [5.208, 3.853, 12.59], [1.139, 9.95, 5.85], [5.804, 9.705, 12.328], [4.159, 5.69, 9.399], [8.544, 0.18, 9.161], [5.803, 9.532, 7.369], [6.145, 2.661, 7.908], [0.892, 7.412, 6.589], [7.179, 6.339, 8.596], [7.797, 4.212, 12.693], [1.712, 3.662, 9.447], [0.933, 3.396, 14.809], [2.012, 0.276, 8.825], [4.918, 3.121, 5.592], [3.418, 5.18, 10.797], [10.025, 1.533, 5.748], [1.88, 0.479, 10.405], [9.779, 9.465, 11.376], [5.396, 4.733, 9.112], [3.613, 2.255, 6.103], [4.849, 7.12, 9.639], [8.39, 9.694, 12.17], [2.03, 9.629, 22.821], [9.036, 7.957, 23.951], [0.297, 5.521, 22.343], [0.446, 6.207, 20.35], [9.039, 2.599, 21.707], [8.981, 2.163, 17.529], [9.046, 4.531, 22.848], [1.815, 2.577, 17.975], [3.792, 5.883, 18.319], [7.287, 6.712, 24.079], [6.019, 5.974, 14.458], [7.338, 1.052, 21.54], [5.534, 1.565, 23.525], [2.048, 9.818, 19.146], [5.543, 7.087, 18.454], [8.989, 1.698, 19.624], [3.752, 6.341, 20.339], [7.136, 1.128, 17.745], [3.777, 0.23, 23.358], [7.278, 0.229, 23.37], [5.534, 7.966, 23.945], [8.83, 1.09, 15.745], [3.79, 3.63, 21.297], [0.256, 8.81, 20.622], [2.01, 7.053, 18.329], [3.789, 9.152, 24.661], [5.478, 9.831, 19.146], [9.037, 1.561, 23.541], [3.772, 0.353, 19.621], [5.664, 2.579, 17.774], [5.497, 7.984, 20.271], [3.797, 5.524, 22.341], [3.357, 6.774, 13.458], [2.036, 1.565, 23.523], [7.188, 6.257, 20.396], [2.025, 7.058, 22.144], [7.14, 5.589, 18.436], [3.781, 1.091, 21.527], [7.677, 3.748, 17.732], [5.281, 4.48, 18.381], [2.044, 2.658, 21.763], [5.547, 4.538, 22.838], [7.286, 8.856, 20.643], [0.276, 0.227, 23.368], [5.527, 7.057, 22.139], [3.786, 6.71, 24.082], [1.451, 2.425, 16.042], [0.282, 9.147, 24.67], [1.904, 1.801, 19.848], [0.221, 0.172, 19.636], [7.276, 9.15, 24.67], [2.339, 4.489, 18.172], [2.046, 4.535, 22.84], [0.287, 6.706, 24.088], [7.308, 3.619, 21.271], [7.302, 5.522, 22.341], [0.283, 3.585, 21.33], [3.749, 1.7, 17.92], [1.262, 8.965, 15.358], [5.536, 9.63, 22.809], [7.281, 0.239, 19.631], [3.755, 8.924, 20.688], [0.377, 5.602, 18.25], [9.012, 7.818, 20.202], [5.552, 2.648, 21.717], [2.033, 7.961, 23.95], [0.288, 0.989, 17.728], [9.001, 9.643, 19.064], [0.174, 1.013, 21.531], [9.04, 7.054, 22.143], [9.03, 9.625, 22.824], [2.033, 7.911, 20.216], [0.45, 0.372, 15.427], [1.916, 6.973, 15.421], [0.078, 6.12, 16.36], [7.326, 6.438, 16.662], [5.782, 2.668, 15.8], [5.4, 7.731, 13.203], [3.984, 6.377, 16.333], [5.775, 8.755, 15.107], [2.759, 8.522, 11.328], [10.429, 3.63, 18.112], [1.043, 2.052, 13.743], [5.614, 1.839, 19.8], [3.667, 2.237, 14.261], [9.042, 6.479, 18.67], [1.985, 4.607, 14.593], [5.744, 7.12, 15.963], [8.562, 5.466, 15.054], [4.385, 4.278, 14.474], [2.49, 6.784, 11.887], [6.701, 0.856, 14.877]]}, "structure_after_r2SCAN": {"cell_angstrom": [10.5, 10.5, 30.0], "elements": "Si O Si O O O O Si Si Si O Si Si O O O O O Si O O O Si Si O O Si O O Si Si O Si O O O O O Si O O Si O O O O O Si Si O O O O Si Si O O O O O O Si Si O O O O Si O Si O O O Hf Hf O Hf Hf O Hf Hf O O O O O O O O O Hf Hf Hf O O O O O O O Hf Hf Hf Hf O O O O Hf O O O Hf O O Hf O O O O O Hf O O O O O Hf O O O O Hf O Hf Hf Hf Hf O O O O O Hf Sm Sm O O O Sm O O O O O O O O O Ga Sm Sm Ga Sm", "tags": "11111001000011011001110101010110000100111000010100101100000111001011101122211121121121111122211112121112121211111212221211212212111211111211122111111111111111111111", "positions_angstrom": [[6.455, 7.008, 9.893], [9.69, 3.528, 14.95], [2.891, 3.502, 10.564], [2.806, 0.232, 12.752], [7.246, 0.396, 10.137], [4.228, 0.771, 6.277], [3.615, 0.023, 8.632], [10.195, 6.461, 10.394], [8.544, 1.323, 6.393], [1.654, 8.799, 6.897], [7.317, 7.693, 6.374], [6.32, 3.353, 6.429], [8.003, 5.611, 12.008], [6.665, 2.957, 10.588], [10.498, 6.438, 8.818], [6.593, 6.187, 11.322], [8.972, 5.462, 10.72], [3.289, 8.769, 6.728], [4.272, 9.977, 7.247], [6.848, 8.474, 10.364], [0.556, 9.619, 12.27], [8.522, 6.541, 13.197], [1.027, 1.058, 6.108], [5.621, 3.142, 9.392], [3.034, 5.487, 8.294], [4.131, 2.674, 9.904], [7.544, 6.204, 7.017], [9.741, 7.967, 10.703], [8.376, 9.32, 8.257], [2.512, 1.778, 13.151], [6.5, 3.108, 12.238], [3.107, 3.1, 7.403], [0.102, 6.146, 7.239], [7.594, 2.522, 5.844], [7.888, 10.376, 5.977], [6.81, 1.761, 13.031], [9.104, 5.886, 6.71], [1.35, 9.315, 8.439], [2.058, 9.858, 11.642], [9.804, 0.007, 10.132], [0.891, 6.02, 11.354], [2.081, 4.222, 7.938], [1.308, 1.248, 7.714], [0.946, 4.78, 6.931], [2.177, 1.953, 5.33], [2.429, 2.853, 11.918], [8.712, 1.345, 8.037], [6.973, 9.806, 11.336], [7.343, 9.203, 6.977], [6.665, 4.953, 6.437], [5.11, 3.811, 12.569], [1.139, 9.95, 5.85], [5.826, 9.762, 12.43], [4.14, 5.667, 9.418], [8.544, 0.18, 9.161], [5.803, 9.532, 7.369], [6.145, 2.661, 7.908], [0.892, 7.412, 6.589], [7.179, 6.339, 8.596], [7.71, 4.17, 12.682], [1.698, 3.644, 9.437], [0.745, 3.222, 14.811], [2.012, 0.276, 8.825], [4.918, 3.121, 5.592], [3.383, 5.141, 10.801], [10.025, 1.533, 5.748], [1.877, 0.429, 10.41], [9.754, 9.42, 11.349], [5.378, 4.718, 9.122], [3.613, 2.255, 6.103], [4.819, 7.104, 9.635], [8.394, 9.669, 12.176], [1.658, 9.327, 22.888], [8.664, 7.655, 24.019], [-0.075, 5.219, 22.41], [0.135, 5.901, 20.4], [8.667, 2.298, 21.784], [8.604, 1.903, 17.622], [8.674, 4.229, 22.916], [1.467, 2.316, 18.005], [3.478, 5.621, 18.379], [6.915, 6.41, 24.146], [5.899, 5.905, 14.446], [6.968, 0.756, 21.613], [5.162, 1.263, 23.593], [1.674, 9.532, 19.194], [5.203, 6.828, 18.573], [8.639, 1.417, 19.704], [3.378, 6.05, 20.397], [6.764, 0.87, 17.838], [3.405, -0.072, 23.426], [6.906, -0.073, 23.437], [5.162, 7.664, 24.012], [8.422, 0.936, 15.805], [3.413, 3.334, 21.372], [-0.114, 8.525, 20.677], [1.689, 6.791, 18.339], [3.417, 8.85, 24.729], [5.1, 9.56, 19.236], [8.665, 1.259, 23.609], [3.387, 0.079, 19.681], [5.304, 2.327, 17.865], [5.118, 7.72, 20.368], [3.425, 5.222, 22.409], [3.204, 6.627, 13.509], [1.664, 1.263, 23.591], [6.846, 5.967, 20.479], [1.653, 6.756, 22.212], [6.795, 5.33, 18.518], [3.399, 0.796, 21.595], [7.34, 3.488, 17.885], [4.934, 4.216, 18.489], [1.667, 2.355, 21.834], [5.175, 4.236, 22.906], [6.918, 8.581, 20.72], [-0.096, -0.075, 23.436], [5.155, 6.756, 22.206], [3.414, 6.408, 24.149], [1.236, 2.231, 16.043], [-0.09, 8.845, 24.737], [1.539, 1.528, 19.894], [-0.142, -0.103, 19.68], [6.904, 8.848, 24.737], [2.013, 4.229, 18.17], [1.674, 4.233, 22.907], [-0.085, 6.404, 24.155], [6.937, 3.319, 21.356], [6.93, 5.22, 22.408], [-0.094, 3.287, 21.404], [3.404, 1.414, 17.985], [0.898, 8.794, 15.329], [5.164, 9.328, 22.877], [6.902, -0.036, 19.703], [3.362, 8.645, 20.763], [0.046, 5.332, 18.313], [8.636, 7.548, 20.275], [5.175, 2.352, 21.801], [1.661, 7.659, 24.017], [-0.061, 0.758, 17.749], [8.629, 9.375, 19.13], [-0.178, 0.708, 21.593], [8.668, 6.752, 22.211], [8.658, 9.323, 22.891], [1.661, 7.615, 20.272], [0.065, 0.241, 15.328], [1.645, 6.811, 15.567], [-0.254, 5.898, 16.437], [6.989, 6.198, 16.758], [5.483, 2.571, 15.92], [5.254, 7.651, 13.134], [3.807, 6.151, 16.392], [5.515, 8.615, 15.146], [2.78, 8.441, 11.374], [10.094, 3.37, 18.137], [0.944, 1.942, 13.687], [5.245, 1.563, 19.888], [3.589, 2.091, 14.244], [8.706, 6.209, 18.751], [1.767, 4.457, 14.635], [5.504, 6.972, 15.989], [8.342, 5.313, 15.056], [4.193, 4.232, 14.526], [2.398, 6.708, 11.919], [6.272, 0.687, 14.813]]}, "notes_on_the_results": {"known_limit": "Where our DFT code holds a lanthanide's 4f shell in the core, it uses pslibrary's PAW files with an added f projector. That projector was set by agreement with VASP, so a repeat in VASP isn't wholly independent. "}, "run_times": ["melt and quench of 2 cells with the learned potential PET-MAD, 64 runs (164 atoms): 3,313 to 5,301 s each on 4 vCPUs (AMD EPYC, Intel Xeon).", "r²SCAN relaxation in our DFT code, 128 runs (164 atoms): 157 to 1,051 s each on 16 vCPUs (AMD EPYC, Intel Xeon).", "HSE06 single point in our DFT code, 4 runs (164 atoms): 526 to 1,251 s each on 16 vCPUs (AMD EPYC, Intel Xeon)."]}